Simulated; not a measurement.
{"formula": "TmFe4Ge2", "space_group": "P4_2/mnm", "property": "magnetic moments under pressure", "method": {"name": "r²SCAN, from cells of slightly less and more volume with the shape and atoms relaxed, at 0 K", "program": "our DFT code", "known_error": "In our tests of r²SCAN on three strongly magnetic metals, the net moment's fall with pressure was within 12% of the measured one in two of them, but three times too small in YFe₂, and in 29 crystals whose d ln m/d ln V was 1 or more, another meta-GGA found no magnetic order in half, and typically differed by a factor of two in the rest; none of those tests used our PAW files with 4f in the core."}, "notes": ["The remaining notes are on the crystal's structure and ground state.", "Tm is calculated as trivalent, with its 4f electrons held in the core, so their moment and levels are left out. Its PAW file is pslibrary's, regenerated with an added f projector that was set by agreement with VASP.", "r²SCAN puts the magnetic metals Cr, Fe and Co too low in energy beside many of their compounds, so one that has been made can seem unstable, most of all where that element is among its competing phases.", "r²SCAN can give a metal moments that are too large, or that the real one lacks, and can choose the wrong order."], "caution": "The crystal's structure or ground state is in some doubt; see the notes after the results.", "structure": {"cell": {"a": 7.677, "c": 3.542}, "sites": [["Tm", "2a", 0, 0, 0], ["Fe", "8i", 0.1528, 0.5781, 0], ["Ge", "4f", 0.2845, 0.2845, 0]], "relaxed_in": "r²SCAN", "starting_structure": "a calculated one from the Materials Project"}, "values": {"log_moment_slope_with_log_volume": 0.71, "hydrostatic_bulk_modulus_GPa": 124}, "ground_state": {"method": "r²SCAN", "program": "our DFT code", "energy_above_hull_meV_per_atom": 61, "magnetic_order_without_4f_moments": "ferromagnetic"}, "notes_on_the_results": {"notes": ["With 2% less and more volume (steps of 0.02 in ln V), and the shape and atoms relaxed, in the same magnetic order, the pressure changes by +2.56 and −2.39 GPa, which is a bulk modulus of 124 GPa. Each 1% of volume changes a by 0.54% and c by −0.09%.", "The integral of the spin density's size, which is 1.70 μB per atom, changes by −1.41% when squeezed and by +1.44% when stretched, so d ln m/d ln V is 0.71. The net moment changes by −0.154 and +0.157 μB per formula unit.", "The remaining notes are on the crystal's structure and ground state.", "Another structure of this formula, one from the Materials Project in space group Pnnm, lies 30 meV per atom below the crystal."]}, "run_times": {"this_property": ["Our DFT code, r²SCAN relaxation in a fixed cell, 7 runs (14 atoms, 448 k-points, spin-polarised): from 22 s (1 step) to 1.7 min (4 steps) on 16 vCPUs, summing to 5.2 min."]}}